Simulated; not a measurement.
{"formula": "Pt3P2S8", "space_group": "P-3m1", "property": "large polarons", "method": {"name": "r²SCAN+rVV10, by Fröhlich's model and Feynman's solution of it, from the band masses, the Born charges and the vibrations at Γ, with the response to a field in r²SCAN", "program": "dft", "known_error": "In our tests on six simple semiconductors and halides, the electrons' coupling lay within 20% of the value that follows from measurements in five (listed by Devreese, arXiv:cond-mat/0004497) and was half of it in CuCl (whose measured phonon we took from memory), and holes, edges of d or f bands and compounds of Pb, Bi or Po weren't tested."}, "notes": ["Spin–orbit coupling is left out. Where an edge is made of the levels of Pt, other than s levels, it can change that carrier's mass severalfold, and the other values change with the mass.", "Masses are in electron masses, at the polar phonons' energy from each band edge, and α is the Fröhlich coupling. The model leaves out short-range forces, which can trap a carrier whatever its α.", "Here k is in the reciprocal vectors of the cell that is given.", "The remaining notes are on the crystal's structure and ground state.", "The gap in r²SCAN+rVV10 is typically 20 to 30% too narrow, by our tests.", "With spin–orbit coupling a gap in r²SCAN+rVV10 is usually too narrow, so it needn't be nearer the real one than the gap without."], "values": {"electron_frohlich_coupling": 0.233, "electron_polaron_binding_meV": 11, "electron_polaron_mass_m_e": 0.72, "hole_frohlich_coupling": null, "hole_polaron_binding_meV": null, "hole_polaron_mass_m_e": null, "mean_longitudinal_polar_phonon_meV": 46}, "structure": {"cell": {"a": 6.949, "c": 7.352}, "sites": [["Pt", "3e", 0.5, 0, 0], ["P", "2d", "1/3", "2/3", 0.3327], ["S", "2d", "1/3", "2/3", 0.5918], ["S", "6i", 0.1815, 0.8185, 0.1795]], "relaxed_in": "r²SCAN+rVV10", "starting_structure": "a calculated one, made by putting other elements into a structure from the Materials Project or the Crystallography Open Database and relaxing it with the learned potential PET-OMat"}, "ground_state": {"method": "r²SCAN+rVV10", "program": "dft", "energy_above_hull_meV_per_atom": 53, "magnetic_order": "none"}, "notes_on_the_results": {"notes": ["ε∞ is 6.07 and ε₀ is 6.69, and 1/ε∞ − 1/ε₀, as a mean over directions, is 0.0150. The longitudinal polar modes that screen most lie between 30 and 93 meV. One mean stands for them only roughly.", "Electrons, at a point near k = (0, 0, 0.27): the conductivity mass is 0.69, and α uses ⟨√m⟩² = 0.69. Summed over the polar modes, α is 0.23, and with a mean phonon of 47 meV the length √(ħ/2mω) is 10.8 Å. The polaron is bound by 11.1 meV, and its mass is 0.72.", "Holes, at A: the conductivity mass is 2.4, and α uses ⟨√m⟩² = 2.4, over 2 bands. Summed over the polar modes, α is 0.43, and with a mean phonon of 47 meV the length √(ħ/2mω) is 5.8 Å. That is only a few atomic spacings, so the model's values are rough. The polaron is bound by 20.7 meV, and its mass is 2.6. By direction and band, the masses run from about 0.69 to 16 or more, so one mass stands for them only roughly. None of these numbers for the holes counts as a value, since in r²SCAN+rVV10 another valley at Γ, or a flat stretch of the band, lies within 0.05 eV of their edge, and the model leaves that out.", "Each band within 0.12 eV of an edge is calculated out to 0.4 Å⁻¹ from it, and interpolated smoothly between the calculated directions. The conductivity mass is from the carriers' mean squared speed in those bands, by Boltzmann's weights. Their kT is set to two fifths of the phonons' energy, so that a parabolic band's current would be carried at that energy.", "For the coupling and the range of masses, a band is taken as a parabola in each direction, which understates α and the polaron's mass where it flattens further out. Where it doesn't reach the phonons' energy, the parabola is fitted where it comes nearest to that, and is rough. In the coupling, a split-off band counts by its Boltzmann factor at 300 K, or is left out if it's over 0.04 eV away and flat in some direction. A polaron's mass is the conductivity mass times the factor that Feynman's whole solution gives for the ellipsoid that best fits its band."]}, "run_times": {"this_property": ["r²SCAN+rVV10 finite-difference Γ-point phonons with their ground state (13 atoms, 4×4×4 k-mesh): 7 s on one H100 GPU.", "r²SCAN DFPT permittivity and Born charges with their ground state (13 atoms, 4×4×4 k-mesh, further k-points of its own for the field's response): 24 s on 4 vCPUs (AMD EPYC 9R45).", "r²SCAN+rVV10 single point with band energies, 7 runs (13 atoms, 36 k-points): from 4 s (bands at 1 k-point) to 18 s (bands at 6 k-points) on 4 vCPUs, summing to 72 s.", "Together these used 6.4 vCPU-minutes and 7 s of an H100."]}}